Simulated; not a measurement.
{"formula": "MnTi2NbO8", "space_group": "Cmmm", "property": "magnetocrystalline anisotropy and orbital moments", "method": {"name": "r²SCAN with spin–orbit coupling, in the projected form, by second variation", "program": "dft", "known_error": "Our tests hardly cover such a crystal, and so don't give its error. r²SCAN has no unique form for spins that can tilt. On 60 random magnets with small cells, in the DFT code but with older PAW data and coarser k-meshes, the spin–orbit part in its multicollinear form, which we trust less, differed from the projected form's by a median of 21%, and had the other sign for 6. In the projected form, second variation came within 10% of self-consistent runs for 56 of the 58 of those that had both."}, "notes": ["In the calculated order, spins are opposed in half of the Mn–Mn pairs at 4.68 Å and in all at 5.94 Å. The real crystal's pattern can be another.", "Spin–orbit coupling is added to the collinear state by second variation. In r²SCAN the spin moments within atomic spheres are Mn ±3.26 μB. This calculation leaves out the U, so its moments and gap differ from the ground state's. Without spin–orbit coupling, and on a rough k-mesh, the gap is about 1.0 eV.", "None of the insulators with first-row d³ or high-spin d⁵ ions that we set against measurement had a measured anisotropy over 0.3 meV per magnetic atom. Where the calculated one was larger, PBE and r²SCAN have differed by as much as a factor of two or three.", "The anisotropy is for 0 K, and includes the dipolar energy. We haven't tested the orbital moments against measurements.", "The remaining notes are on the crystal's structure and ground state.", "In our tests on oxides, the gap in r²SCAN with a U missed measured ones by 0.5 eV on average, and was about as often too wide as too narrow.", "r²SCAN+U can choose the wrong magnetic order, or give one to a crystal that really has none."], "caution": "Some of these results are doubtful; see the notes after them.", "structure": {"cell": {"a": 6.571, "b": 6.671, "c": 5.94}, "sites": [["Mn", "2a", 0, 0, 0], ["Ti", "4l", 0, 0.5, 0.2397], ["Nb", "2d", 0, 0, 0.5], ["O", "4i", 0, 0.3151, 0], ["O", "4j", 0, 0.3041, 0.5], ["O", "8o", 0.1953, 0, 0.2485]], "relaxed_in": "r²SCAN+U (U = 1.7 eV on Mn and 1.4 eV on Ti)", "starting_structure": "a calculated one from the Alexandria database"}, "values": {"anisotropy_constant_MJ_per_m3": 0.79, "anisotropy_energy_meV_per_magnetic_atom": 0.64, "easy_axis": "[0.03 1 0]", "hard_axis": "[1 −0.02 0]", "direction_is_clear_of_the_known_error": null, "orbital_moments_μB": {"spins along [0.03 1 0]": {"Mn": -0.023}, "spins along c": {"Mn": -0.005}}}, "ground_state": {"method": "r²SCAN+U", "program": "dft", "energy_above_hull_meV_per_atom": 21, "magnetic_order": "antiferromagnetic"}, "notes_on_the_results": {"notes": ["These values may be far off, even in sign, since it is an insulator whose Mn has 4 of one spin's d orbitals, and none of the other's, over 80% full.", "The easiest direction comes out as [0.03 1 0]. Spins along c cost 0.64 meV per magnetic atom more, and along [1 −0.02 0], the hardest, 0.71. The barrier between the first two is K = 0.79 MJ/m³. The order has less symmetry than the crystal, and this is for the domain whose spins are reversed by the shortest step along [1 −1 0] and kept by that along [110].", "In meV per magnetic atom, the energy along c less that along [0.03 1 0] is made of +0.64 from spin–orbit coupling in second variation and +0.01 from the dipolar fields between the atoms (without a sample's shape). Half the change in each element's spin–orbit energy is Mn +0.67, Ti +0.00, Nb −0.01, O −0.01. That splits what two elements cause together equally between them, and would add up to the first part if second order were exact.", "Orbital moments are means over a site's atoms, projected on orthogonalised (Löwdin) atomic orbitals, in second variation, and positive where parallel to the atom's spin.", "The dipolar part is summed over the spin density of the run without spin–orbit coupling. It leaves out each atom's field on itself, taking an atom to be all the points that lie nearest to it. With touching spheres as the atoms, it would be +0.02 meV per magnetic atom, in place of +0.01.", "In its projected form, r²SCAN sees the spin density only along the direction that is being tested, so a tilt of the spins away from that direction has no exchange field.", "The finest k-mesh has 360 points, with a smearing of 0.05 eV. The directions are compared by their free energies at that smearing. The PAW data and the cutoff, of 594 eV, are the defaults of the DFT code."]}, "run_times": {"this_property": ["r²SCAN single point (24 atoms, 45 k-points, spin-polarised): 30 s on 4 vCPUs (Intel Xeon).", "NumPy and SciPy, dipolar sum over the spin density: 19 s on 4 vCPUs (Intel Xeon).", "r²SCAN single point with force-theorem magnetic anisotropy, continued from the converged state (24 atoms, 45 k-points, 360-point k-mesh for the non-self-consistent bands, spin-polarised): 4.7 min on 4 vCPUs (Intel Xeon).", "Together these used 22 vCPU-minutes."]}}